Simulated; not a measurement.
{"series": "Permittivity and gap: rutile TiO₂, as a (hkl) film strained 25% of the way to the lattice of RhO₂", "what_changes": "the film's plane", "about": "These values are gathered from the members' own records, and the series may have further members that aren't given here. A pair of members is compared in the methods that have both. The methods disagree on it if two put it in opposite orders, each by more than any stated margin, and it's otherwise too close to tell if one is within that margin. Signs are counted likewise. A percentage is null where the mean size is within the margin. Agreement between methods doesn't show that they're right.", "quantities": [{"quantity": "1000 over the static permittivity normal to the film", "methods_and_checks": ["DFT in VASP at 0 K, in small ordered cells, from structures that the learned potential PET-MAD proposed. Each functional has its own relaxations. A ferroelectric cell's permittivity is that of one frozen domain. So a dopant or strain that makes it more polar can lower it here, and yet raise it at room temperature, by bringing the Curie point nearer. No such permittivity has a check against measurements. Of the checks against measurements that bear on such cells, r²SCAN+rVV10 passed 1 and missed 3, as the members' records say. Undoped rutile TiO₂ is much too soft here. Its permittivity in r²SCAN+rVV10 is about 270 along a and 440 along c, against a measured 90 and 167 at room temperature, and 115 and 251 at 4 K (Samara and Peercy). So it probably turns polar too readily with strain or dopants. In PBEsol even the stress-free crystal distorts, by its vibration at (½, ½, ¼), which the real one doesn't."], "members": [{"note": "Its own record lists a doubt.", "r²SCAN+rVV10": 2.8, "PBEsol": 1.2, "LDA": 3.6}, {"note": "By formal charges, its ions' shifts give a polarisation in µC/cm² of 0 in r²SCAN+rVV10, 12.6 in PBEsol and 0 in the LDA. Its own record lists a doubt.", "r²SCAN+rVV10": 2.7, "PBEsol": 3.0, "LDA": 4.0}, {"note": "Its own record lists a doubt.", "r²SCAN+rVV10": 2.8, "PBEsol": 1.1, "LDA": 3.6}, {"note": "Its own record lists a doubt.", "r²SCAN+rVV10": 2.6, "PBEsol": 3.8, "LDA": 3.7}, {"note": "Its own record lists a doubt.", "r²SCAN+rVV10": 2.8, "PBEsol": 2.2, "LDA": 3.4}]}, {"quantity": "1000 over the mean static permittivity", "methods_and_checks": ["DFT in VASP at 0 K, in small ordered cells, from structures that the learned potential PET-MAD proposed. Each functional has its own relaxations. A ferroelectric cell's permittivity is that of one frozen domain. So a dopant or strain that makes it more polar can lower it here, and yet raise it at room temperature, by bringing the Curie point nearer. No such permittivity has a check against measurements. Of the checks against measurements that bear on such cells, r²SCAN+rVV10 passed 1 and missed 3, as the members' records say. Undoped rutile TiO₂ is much too soft here. Its permittivity in r²SCAN+rVV10 is about 270 along a and 440 along c, against a measured 90 and 167 at room temperature, and 115 and 251 at 4 K (Samara and Peercy). So it probably turns polar too readily with strain or dopants. In PBEsol even the stress-free crystal distorts, by its vibration at (½, ½, ¼), which the real one doesn't."], "members": [{"note": "Its own record lists a doubt.", "r²SCAN+rVV10": 3.8, "PBEsol": 2.1, "LDA": 4.9}, {"note": "By formal charges, its ions' shifts give a polarisation in µC/cm² of 0 in r²SCAN+rVV10, 12.6 in PBEsol and 0 in the LDA. Its own record lists a doubt.", "r²SCAN+rVV10": 1.7, "PBEsol": 2.5, "LDA": 2.8}, {"note": "Its own record lists a doubt.", "r²SCAN+rVV10": 3.5, "PBEsol": 1.7, "LDA": 4.6}, {"note": "Its own record lists a doubt.", "r²SCAN+rVV10": 2.0, "PBEsol": 0.5, "LDA": 2.9}, {"note": "Its own record lists a doubt.", "r²SCAN+rVV10": 3.4, "PBEsol": 2.7, "LDA": 4.0}]}, {"quantity": "the permittivity between fields of ±1 MV/cm normal to the film", "methods_and_checks": ["DFT in VASP at 0 K, in small ordered cells, from structures that the learned potential PET-MAD proposed. Each functional has its own relaxations. Of the checks against measurements that bear on such cells, r²SCAN+rVV10 passed none and missed 1, as the members' records say."], "members": [{"note": "Its own record lists a doubt.", "r²SCAN+rVV10": 278.0, "PBEsol": 370.0, "LDA": 240.0}, {"note": "Its own record lists a doubt.", "r²SCAN+rVV10": 247.0, "PBEsol": 309.0, "LDA": 205.0}, {"note": "Its own record lists a doubt.", "r²SCAN+rVV10": 265.0, "PBEsol": 352.0, "LDA": 231.0}, {"note": "Its own record lists a doubt.", "r²SCAN+rVV10": 229.0, "PBEsol": 276.0, "LDA": 196.0}, {"note": "Its own record lists a doubt.", "r²SCAN+rVV10": 260.0, "PBEsol": 337.0, "LDA": 226.0}]}, {"quantity": "the gap, in eV", "methods_and_checks": ["DFT in VASP at 0 K, in small ordered cells, from structures that the learned potential PET-MAD proposed. Each functional has its own relaxations, but for the hybrids and any G₀W₀, which are on the r²SCAN+rVV10 structures. Of the checks against measurements that bear on such cells, HSE06 passed 1 and missed none, as the members' records say."], "members": [{"note": "Its own record lists a doubt.", "r²SCAN+rVV10": 2.21, "PBEsol": 1.85, "LDA": 1.84, "HSE06": 3.41, "dielectric-dependent hybrid": 3.0}, {"note": "Its own record lists a doubt.", "r²SCAN+rVV10": 2.19, "PBEsol": 1.9, "LDA": 1.82, "HSE06": 3.39, "dielectric-dependent hybrid": 2.97}, {"note": "Its own record lists a doubt.", "r²SCAN+rVV10": 2.21, "PBEsol": 1.86, "LDA": 1.84, "HSE06": 3.41, "dielectric-dependent hybrid": 3.01}, {"note": "Its own record lists a doubt.", "r²SCAN+rVV10": 2.19, "PBEsol": 1.85, "LDA": 1.82, "HSE06": 3.39, "dielectric-dependent hybrid": 2.98}, {"note": "Its own record lists a doubt.", "r²SCAN+rVV10": 2.21, "PBEsol": 1.87, "LDA": 1.84, "HSE06": 3.41, "dielectric-dependent hybrid": 3.01}]}]}